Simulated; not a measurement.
{"formula": "Mg3(BO3)2", "space_group": "Pnnm", "property": "the electronic and static permittivities, Born charges and optical vibrations at Γ", "method": {"name": "the dielectric response, starting from the crystal as relaxed in r²SCAN+D3", "program": "our DFT code", "run_in": "r²SCAN+D3", "as_run": ["Our DFT code calculated the response to a field and the vibrations at Γ by perturbation theory in r²SCAN+D3, for the relaxed crystal."], "by_quantity": ["birefringence: r²SCAN+D3, of the electrons alone, at long wavelengths; in size", "refractive index: r²SCAN+D3, of the electrons alone, at long wavelengths"], "in_general": "Perturbation theory gives the electronic permittivity and, except in most magnets, the Born charges. Where it can't take the ground state's functional, another stands in. Harmonic vibrations give the ions' part. Against measurements, r²SCAN's electronic permittivity was typically 5% off (HSE06's 2%), at worst 31% high or 66% low, and the top frequency 3%. Across 120 crystals, r²SCAN's static permittivity was typically 4% off below 20, and 21% above. Our DFT code gives the electrons' response and force constants. A repeat uses VASP. Our own scripts take slopes where runs give only forces or Berry phases, impose symmetry and sum rules, find the modes, and apply Gonze and Lee's formulas."}, "notes": ["Our DFT code calculated the response to a field and the vibrations at Γ by perturbation theory in r²SCAN+D3, for the relaxed crystal."], "structure": {"cell": {"a": 4.486, "b": 5.364, "c": 8.375}, "sites": [["Mg", "2a", 0, 0, 0], ["Mg", "4f", 0, 0.5, 0.1866], ["B", "4g", 0.4534, 0.2559, 0], ["O", "4g", 0.2507, 0.6786, 0], ["O", "8h", 0.2024, 0.7044, 0.3604]], "relaxed_in": "r²SCAN+D3", "starting_structure": "a measured one from the Crystallography Open Database"}, "values": {"electronic_permittivity": 2.75, "static_permittivity": 7.0, "refractive_index": 1.659, "birefringence": 0.019, "lowest_optical_vibration_at_Γ_in_cm⁻¹": 157, "highest_vibration_at_Γ_without_the_longitudinal_shift_in_cm⁻¹": 1334, "highest_vibration_at_Γ_with_the_longitudinal_shift_in_cm⁻¹": 1429}, "notes_on_the_results": {"notes": ["Electronic permittivity ε∞, with the ions held: 2.79 along a, 2.73 along b and 2.73 along c, with a mean of 2.75. Well below the gap and above the vibrations, the mean gives a refractive index of 1.659, and the birefringence is 0.019.", "Born charges in e, as means over directions: Mg1 +2.00 (principal values +1.62, +2.12 and +2.25), Mg2 +2.11, B +2.11 (principal values +1.35, +2.32 and +2.65), O1 −1.79 (principal values −2.44, −1.65 and −1.29), O2 −1.71 (principal values −2.24, −1.50 and −1.40).", "Static permittivity, with the ions free and the cell held: 7.25 along a, 6.86 along b and 6.80 along c, with a mean of 6.97. Of the 4.21 that the ions add to the mean, 0.78 comes from the vibration at 376 cm⁻¹ (kinetic energy 59% Mg and 40% O), 0.65 from that at 350 cm⁻¹ (73% Mg and 22% O) and 0.49 from that at 437 cm⁻¹ (50% Mg and 47% O). The lowest vibration that adds 0.1 or more is at 157 cm⁻¹ (59% O, 28% Mg and 13% B), and adds 0.14. The polar vibrations' mean frequency, weighted by what each adds and taken over inverse squares, is 353 cm⁻¹.", "Optical vibrations at Γ, without the longitudinal shift, run from 157 to 1334 cm⁻¹, and number 63. The lowest one's kinetic energy is 59% O, 28% Mg and 13% B, and the highest one's 70% B and 29% O. With the field that a long polar wave brings, the highest frequency in any direction is 1429 cm⁻¹."]}, "run_times": {"this_calculation": ["Our DFT code, r²SCAN+D3 DFPT Γ-point phonons, permittivity and Born charges with their ground state (22 atoms, 48 k-points, further k-points of its own for the field's response): 33 s on 16 vCPUs (AMD EPYC)."]}}